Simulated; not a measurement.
{"formula": "PtSnSe4", "space_group": "P2/m", "property": "Seebeck coefficient against doping and temperature", "of": {"carriers": "electrons"}, "method": {"name": "Boltzmann equation at a constant relaxation time, on r²SCAN's bands with spin–orbit coupling and without rVV10", "program": "The DFT code and BoltzTraP2 26.3.1", "known_error": "In our tests on 18 doped crystals with gaps under 1 eV in r²SCAN, it missed 76 measured coefficients by 24 μV/K in the median, and nine in ten by under 100."}, "notes": ["BoltzTraP2 interpolated the bands from 613 k-points that symmetry leaves distinct, and misses further points near the edges by about 1 meV.", "Each mass is that of one parabolic band with as many electrons and the same conductivity or Seebeck coefficient. Those are of the electrons alone, and count the undoped crystal's own among them.", "The values without an axis are for grains of all orientations side by side. In so low a symmetry the axes are the conductivity's principal ones, which are found anew at each doping and temperature.", "While one sign of carrier conducts, the coefficient depends on how the relaxation time changes with energy, and not on its length. The second set of values has scattering in proportion to the density of states, which in doped crystals missed measurements by more, nearly always falling short, and sometimes had the wrong sign.", "The highest power factor is sought among the dopings of 10¹⁷ to 10²¹ per cm³ that give the coefficient the carriers' own sign, and leave the Fermi level within 0.5 eV of the gap.", "Doping only moves the Fermi level in the static crystal's bands, which is crude at 10²¹ per cm³. Phonon drag and polarons are left out, and whether the crystal can be so doped or so heated isn't calculated."], "caution": "Some of these results are doubtful; see the notes after them.", "structure": {"cell": {"a": 6.519, "b": 3.78, "c": 5.784, "beta": 91.2}, "sites": [["Pt", "1a", 0, 0, 0], ["Sn", "1e", 0.5, 0.5, 0], ["Se", "2m", 0.3171, 0, 0.2601], ["Se", "2n", 0.1432, 0.5, 0.763]], "relaxed_in": "r²SCAN+rVV10", "starting_structure": "a calculated one from the Open Quantum Materials Database"}, "values": {"net_doping_per_cm3": [1e+18, 1e+19, 1e+20, 1e+21], "seebeck_coefficient_microvolt_per_K": {"300 K": [-611, -414, -226, -76], "600 K": [-332, -497, -310, -128], "900 K": [-43, -248, -345, -162]}, "seebeck_coefficient_with_scattering_by_density_of_states_microvolt_per_K": {"300 K": [-531, -336, -161, -57], "600 K": [203, -402, -258, -99], "900 K": [244, 133, -272, -130]}, "seebeck_coefficient_by_axis_microvolt_per_K": {"best conducting": {"300 K": [-612, -414, -226, -74], "600 K": [-231, -490, -306, -124], "900 K": [33, -179, -337, -156]}, "second": {"300 K": [-606, -410, -226, -78], "600 K": [-495, -503, -312, -127], "900 K": [-249, -381, -348, -158]}, "third": {"300 K": [-616, -419, -230, -77], "600 K": [-396, -504, -315, -137], "900 K": [-22, -248, -360, -182]}}, "conductivity_over_relaxation_time_1e18_per_ohm_m_s": {"300 K": [0.044, 0.44, 4.3, 37], "600 K": [0.072, 0.39, 3.8, 35], "900 K": [0.61, 0.69, 3.5, 32]}, "conductivity_over_relaxation_time_by_axis_1e18_per_ohm_m_s": {"best conducting": {"300 K": [0.066, 0.66, 6.4, 55], "600 K": [0.12, 0.58, 5.6, 51], "900 K": [1.1, 1.1, 5.1, 46]}, "second": {"300 K": [0.043, 0.43, 4.1, 36], "600 K": [0.06, 0.38, 3.7, 34], "900 K": [0.42, 0.57, 3.4, 31]}, "third": {"300 K": [0.024, 0.24, 2.4, 21], "600 K": [0.038, 0.22, 2.2, 20], "900 K": [0.35, 0.4, 2.1, 20]}}, "undoped_seebeck_coefficient_microvolt_per_K": {"300 K": 99, "600 K": 15, "900 K": -16}, "undoped_seebeck_coefficient_with_scattering_by_density_of_states_microvolt_per_K": {"300 K": 727, "600 K": 388, "900 K": 252}, "undoped_seebeck_coefficient_by_axis_microvolt_per_K": {"best conducting": {"300 K": 313, "600 K": 125, "900 K": 57}, "second": {"300 K": -313, "600 K": -239, "900 K": -226}, "third": {"300 K": -279, "600 K": -55, "900 K": 7}}, "undoped_conductivity_over_relaxation_time_1e18_per_ohm_m_s": {"300 K": 0.00013, "600 K": 0.064, "900 K": 0.61}, "undoped_conductivity_over_relaxation_time_by_axis_1e18_per_ohm_m_s": {"best conducting": {"300 K": 0.00026, "600 K": 0.12, "900 K": 1.1}, "second": {"300 K": 9e-05, "600 K": 0.043, "900 K": 0.41}, "third": {"300 K": 5.1e-05, "600 K": 0.03, "900 K": 0.35}}, "undoped_carriers_of_each_sign_per_cm3": {"300 K": 1300000000000000.0, "600 K": 7e+17, "900 K": 7.7e+18}, "fermi_level_above_the_conduction_band_bottom_eV": {"300 K": [-0.11, -0.05, 0.01, 0.13], "600 K": [-0.28, -0.17, -0.05, 0.11], "900 K": [-0.33, -0.29, -0.13, 0.09]}, "conductivity_mass_in_electron_masses": {"300 K": [0.64, 0.64, 0.66, 0.75], "600 K": [0.72, 0.73, 0.73, 0.8], "900 K": [0.8, 0.8, 0.81, 0.87]}, "seebeck_mass_in_electron_masses": {"300 K": [2.5, 2.5, 2.6, 2.6], "600 K": [2.5, 2.6, 2.6, 2.4], "900 K": [2.4, 2.4, 2.4, 2.3]}, "highest_power_factor_over_relaxation_time_1e10_W_per_m_K2_s": {"300 K": 27, "600 K": 60, "900 K": 85}, "doping_at_that_power_factor_per_cm3": {"300 K": 4e+20, "600 K": 6e+20, "900 K": 9e+20}, "seebeck_coefficient_at_that_power_factor_microvolt_per_K": {"300 K": -135, "600 K": -162, "900 K": -171}, "gap_of_these_bands_eV": 0.53}, "ground_state": {"method": "r²SCAN+rVV10", "program": "dft", "energy_above_hull_meV_per_atom": 13, "magnetic_order": "none"}, "notes_on_the_results": {"notes": ["The undoped crystal's own electrons and holes change the coefficient by 10 μV/K or more up to 10¹⁸ per cm³ at 600 K and up to 10¹⁹ at 900 K, and the second set's often at heavier doping and lower temperature too. Those values hang on the gap, and on giving electrons and holes the same relaxation time. r²SCAN usually makes a gap too narrow. HSE06 gives these bands a gap of 0.86 eV.", "The bands have a gap of 0.53 eV, against a gap of 0.55 eV without spin–orbit coupling.", "Within 0.3 eV of their bottom, the conduction bands have minima at a point near k = (0.2, 0.28, −0.18) (4 valleys), at the zone-boundary point k = (0, 0.5, 0) (one valley, 0.05 eV higher), at the zone-boundary point k = (0.5, 0, −0.5) (one valley, 0.07 eV higher), at the zone-boundary point k = (0.5, 0.5, −0.5) (one valley, 0.12 eV higher) and further off at other points. Here k is in the reciprocal axes of the conventional cell. Valleys with a barrier of under 15 meV between them count as one.", "The undoped values hang on the gap, and the coefficient above all on the assumption that electrons and holes have the same relaxation time. At 900 K the two sets disagree even in its sign, so the bands alone don't settle it. At 300 K they hold only for a perfect crystal, since a real one's defects can outnumber so few carriers. At 300 K the coefficient can be tens of μV/K off, since the sums count no state over 18 kT from the Fermi level.", "The remaining notes are on the crystal's structure and ground state.", "The crystal's relaxation moved far from the starting structure.", "The crystal lies 13 meV per atom above another structure of this formula, one from our own calculations in space group P-1.", "At its size, the gap in r²SCAN+rVV10 is typically 20 to 40% too narrow, by our tests, and can be under half the real one."]}, "run_times": {"this_property": ["r²SCAN single point, 2 runs (6 atoms): 7 s (60 k-points) and 14 s (280 k-points) on 4 vCPUs (AMD EPYC).", "r²SCAN single point with band energies (6 atoms, 168 k-points, bands at 223 k-points): 7 s on 16 vCPUs (AMD EPYC).", "r²SCAN single point with band energies, 3 runs (6 atoms, 168 k-points): from 11 s (bands at 45 k-points) to 12 s (bands at 17 k-points) on 4 vCPUs (AMD EPYC), summing to 34 s.", "r²SCAN+SOC single point with band energies, 3 runs (6 atoms, 144 k-points): from 21 s (bands at 84 k-points) to 41 s (bands at 305 k-points) on 16 vCPUs (Intel Xeon), summing to 1.7 min.", "BoltzTraP2, band interpolation and Boltzmann transport (6 atoms, 7 bands, 613 irreducible k-points): 7 s on 4 vCPUs (Intel Xeon).", "BoltzTraP2, band interpolation and search for valleys (6 atoms, 7 bands, 613 irreducible k-points): 5 s on 4 vCPUs (Intel Xeon).", "Together these used 33 vCPU-minutes."]}}